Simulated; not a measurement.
{"formula": "Hf4TiN5", "space_group": "I4/m", "property": "surface energy and work function", "of": {"face": "(3 1 0)", "termination": "Hf4TiN5, with Hf4TiN5 at 2.24 Å beneath it as cut"}, "method": {"name": "r²SCAN on a slab", "program": "dft", "known_error": "In our r²SCAN tests, work functions were 0.2 eV too low on average and up to 0.7 (37 faces of 16 crystals), and five elements' mean surface energies within 21% of measurement; compounds' are untested."}, "notes": ["The surface stress is rough: in our test on one face of a metal, it went from 0.8 to 1.9 N/m with the mesh and the thickness.", "The moments are sizes, for each element's outermost atoms, however deep those lie. Each is within a sphere whose radius is about 0.4 of its atom's shortest bond, so a change in that bond at the face changes the value by that alone.", "The cut breaks 23.9 Hf–Hf (3.13 to 3.21 Å), 15.9 Hf–N (2.22 to 2.27 Å), 15.9 Hf–Ti (3.15 to 3.17 Å) and 4.0 Ti–N (2.24 Å) bonds per nm², for the two new faces together.", "The slab is bare and stoichiometric. A learned potential (PET-OMat) chose its cut and starting positions, from which r²SCAN relaxed it. A reconstruction may have been missed, and no other thickness was tried.", "The values leave out spin–orbit coupling."], "caution": "Some of these results are doubtful; see the notes after them.", "values": {"surface_energy_J_per_m2": 1.62, "work_function_eV": 2.17, "tensile_surface_stress_averaged_over_directions_N_per_m": 4.5, "outer_atoms_move_out_from_slab_middle_A": {"Hf": -0.1, "N": 0.06, "Ti": -0.22}, "moment_within_spheres_of_topmost_atoms_μB": {"Ti": 0.0}, "their_moment_within_spheres_in_the_crystal_μB": {"Ti": 0.33}}, "structure": {"cell": {"a": 7.09, "c": 4.479}, "sites": [["Hf", "8h", 0.2015, 0.3961, 0], ["Ti", "2a", 0, 0, 0], ["N", "2b", 0, 0, 0.5], ["N", "8h", 0.0994, 0.6994, 0]], "relaxed_in": "r²SCAN", "starting_structure": "a calculated one from the Alexandria database", "slab": {"atoms": 50, "thickness_A": 11.2, "surface_cell": {"a": 4.48, "b": 11.43, "gamma": 78.7}}}, "ground_state": {"method": "r²SCAN", "program": "dft", "energy_above_hull_meV_per_atom": 37, "magnetic_order": "ferromagnetic"}, "notes_on_the_results": {"notes": ["The slab loses the crystal's weak moments, of up to 0.33 μB, so its energy is counted from the crystal without them. A run can lose moments even where they would lower its energy, so a slab with moments may be lower.", "The remaining notes are on the crystal's structure and ground state.", "DFT often gives a metal weak moments that the real one lacks, so this one's may not be real."]}, "run_times": {"this_property": ["The learned potential PET-OMat, first guess at the structure, which DFT may not use (10 atoms): 8 s on 4 vCPUs (AMD EPYC).", "The learned potential PET-OMat, screening and relaxations of candidate slabs, 4 runs (at most 96 atoms): from 30 s (1 face) to 2.3 min (14 faces) on 16 vCPUs (AMD EPYC), summing to 5.1 min.", "r²SCAN relaxation in a fixed cell, 5 runs (spin-polarised, cell with vacuum): from 1.8 min (30 atoms, 54 k-points, 7 steps) to 11 min (60 atoms, 27 k-points, 7 steps) on 16 vCPUs, summing to 24 min.", "r²SCAN single point, 9 runs: from 27 s (10 atoms, 13×13×13 k-mesh, spin-polarised) to 4.3 min (60 atoms, 52 k-points, spin-polarised, cell with vacuum) on 16 vCPUs (AMD EPYC), summing to 17 min.", "Together these used 13 vCPU-hours.", "These runs were for 4 cuts of its faces together."]}}